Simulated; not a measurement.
{"formula": "Nb3VSe8", "space_group": "R-3m", "property": "magnetic moments under pressure", "method": {"name": "r²SCAN+rVV10, from cells of slightly less and more volume with the shape and atoms relaxed, at 0 K", "program": "dft", "known_error": "In our tests of r²SCAN on three strongly magnetic metals, the net moment's fall with pressure was within 12% of the measured one in two of them, but three times too small in YFe₂, and in 29 crystals whose d ln m/d ln V was 1 or more, another meta-GGA found no magnetic order in half, and typically differed by a factor of two in the rest."}, "notes": ["Its molecules, chains or layers are only weakly bound to one another, so the modulus, and any slope per GPa, is rough.", "The remaining notes are on the crystal's structure and ground state.", "Without a U, r²SCAN+rVV10 can turn an insulating sulfide or selenide with moments into a metal, as r²SCAN did GaV₄S₈ in our tests, though most such metals had no gap in HSE06 either.", "r²SCAN+rVV10 can give a metal moments that are too large, or that the real one lacks, and can choose the wrong order."], "structure": {"cell": {"a": 6.963, "c": 19.229}, "sites": [["Nb", "9d", 0.5, 0, 0.5], ["V", "3b", 0, 0, 0.5], ["Se", "6c", 0, 0, 0.2524], ["Se", "18h", 0.164, 0.836, 0.5837]], "relaxed_in": "r²SCAN+rVV10", "starting_structure": "a calculated one from the Alexandria database"}, "values": {"log_moment_slope_with_log_volume": 0.44, "hydrostatic_bulk_modulus_GPa": 33.9}, "ground_state": {"method": "r²SCAN+rVV10", "program": "dft", "energy_above_hull_meV_per_atom": 37, "magnetic_order": "antiferromagnetic"}, "notes_on_the_results": {"notes": ["With 2% less and more volume (steps of 0.02 in ln V), and the shape and atoms relaxed, in the same magnetic order, the pressure changes by +0.76 and −0.60 GPa, which is a bulk modulus of 33.9 GPa. Each 1% of volume changes a by 0.18% and c by 0.64%.", "The integral of the spin density's size, which is 0.22 μB per atom, changes by −0.92% when squeezed and by +0.84% when stretched, so d ln m/d ln V is 0.44."]}, "run_times": {"this_property": ["r²SCAN+rVV10 relaxation in a fixed cell, 7 runs (24 atoms, 168 k-points, spin-polarised): from 58 s (1 step) to 3.6 min (4 steps) on 16 vCPUs, summing to 15 min."]}}